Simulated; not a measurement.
{"formula": "Ag4TiS5", "space_group": "I4", "property": "orbital make-up of the electronic states", "method": {"name": "r²SCAN, with Löwdin's projections of the states", "program": "our DFT code", "known_error": "In our tests on 61 crystals, our DFT code and VASP agreed within 0.05 eV on a centre and 1 point on a share nine times in ten, but another choice of orbitals often changes a share by 10 to 60% of itself, and typically moves a centre by 0.1 eV, or by 0.3 for an early metal's d and 0.7 for a metal's p."}, "notes": ["Our DFT code projects the states on free atoms' orbitals, made orthogonal by Löwdin's method, and our own script averages over energy, so counts and shares are approximate.", "A shell's centre is the mean energy of the middle 80% of its filled states, over all its element's atoms, and its marks are the means around their 10% and 90% points. Its count includes its share of the bonds, so a formally empty shell has one too.", "Energies are from the valence-band top, and states are counted down to −12 eV, or −17 for Ti 3d and S 3p. A shell may have gaps between its marks, so its centre is a mean and needn't be a level. Weight in a distant band can pull a mark far out, and the centre too.", "The shares of the highest filled and the lowest empty state are means over any states that are degenerate with them. Those within 0.3 eV can differ, since a flatter band nearby can outweigh that state.", "The rest of the states lies in shells that aren't named, such as most elements' outer s, or in no orbital, as between the atoms. Most metals' empty p shells aren't projected on, so their neighbours' counts and shares take in part of that weight.", "The remaining notes are on the crystal's structure and ground state.", "r²SCAN puts Cu's and Ag's filled d levels too high, so such a compound's gap is typically 0.6 to 1.1 eV too narrow, and can close."], "structure": {"cell": {"a": 7.842, "c": 6.465}, "sites": [["Ag", "8c", 0.0965, 0.3039, 0], ["Ti", "2a", 0, 0, 0.4742], ["S", "2a", 0, 0, 0.1222], ["S", "8c", 0.0916, 0.2743, 0.5913]], "relaxed_in": "r²SCAN", "starting_structure": "a calculated one from the Alexandria database"}, "values": {"filled_shells": {"Ag 4d": {"electrons_per_atom": 9.7, "centre_eV": -3.59, "lower_mark_eV": -4.9, "upper_mark_eV": -1.8}, "Ti 3d": {"electrons_per_atom": 2.6, "centre_eV": -2.74, "lower_mark_eV": null, "upper_mark_eV": -0.8}, "S 3p": {"electrons_per_atom": 4.8, "centre_eV": -2.98, "lower_mark_eV": -5.2, "upper_mark_eV": -0.6}}, "shares_within_0.3_eV_of_the_valence_band_top_percent": {"S 3p": 65, "Ag 4d": 26, "Ti 3d": 4, "the rest": 5}, "shares_within_0.3_eV_of_the_conduction_band_bottom_percent": {"S 3p": 65, "Ag 4d": 25, "Ti 3d": 5, "the rest": 5}, "shares_of_the_highest_filled_state_percent": {"S 3p": 68, "Ag 4d": 28, "the rest": 4}, "shares_of_the_lowest_empty_state_percent": {"S 3p": 66, "Ag 4d": 29, "the rest": 5}}, "ground_state": {"method": "r²SCAN", "program": "our DFT code", "energy_above_hull_meV_per_atom": 75, "magnetic_order": "none"}, "notes_on_the_results": {"notes": ["Part of Ti 3d lies far down, among the s bands, which pull its lower mark down to −7.6 eV, so that isn't given as a value."]}, "run_times": {"this_property": ["Our DFT code, r²SCAN single point with density of states (10 atoms, 6×6×6 k-mesh, 11×11×11 k-mesh for the density of states): 35 s on 16 vCPUs (Intel Xeon)."]}}